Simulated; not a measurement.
{"formula": "TiV2Rh", "space_group": "F-43m", "property": "plasma frequency and Fermi velocity", "method": {"name": "r²SCAN", "program": "The DFT code and BoltzTraP2 26.3.1", "known_error": "In our tests on 28 metals, its plasma frequencies missed the measured ones by 13% in the median and were mostly too high, most of all in the magnets Fe and FeSn, at 1.7 and 2.6 times the measured."}, "notes": ["BoltzTraP2 interpolated the bands from 120 irreducible k-points. The sums over the Fermi surface are at 300 K, without spin–orbit coupling. The plasma frequency is Drude's, unscreened. All electrons are taken to have one mean free path λ, which isn't calculated. Correlations that make electrons heavier are left out.", "These are the figures of the magnetic order that is given, and can change much with that order.", "The remaining notes are on the crystal's structure and ground state.", "r²SCAN can give a metal moments that are too large, or that the real one lacks, and can choose the wrong order."], "values": {"plasma_frequency_eV": 4.13, "rms_fermi_velocity_1e5_m_per_s": 3.92, "resistivity_times_mean_free_path_1e-16_ohm_m2": 12.1, "spin_polarisation_of_current_percent": -43}, "structure": {"cell": {"a": 6.095}, "sites": [["Ti", "4a", 0, 0, 0], ["V", "4b", 0.5, 0.5, 0.5], ["V", "4c", 0.25, 0.25, 0.25], ["Rh", "4d", 0.75, 0.75, 0.75]], "relaxed_in": "r²SCAN", "starting_structure": "a calculated one from the Open Quantum Materials Database"}, "ground_state": {"method": "r²SCAN", "program": "dft", "energy_above_hull_meV_per_atom": 67, "magnetic_order": "ferrimagnetic"}, "notes_on_the_results": {"notes": ["The mean plasma frequency is 2.20 eV for the majority spin and 3.50 eV for the minority spin, which add in squares. In these sums the two spins have 0.09 and 0.51 states per eV and atom, with root-mean-square velocities of 5.32 and 3.61 × 10⁵ m/s. With one relaxation time, the current's spin polarisation is 43%, in favour of the minority spin."]}, "run_times": {"this_property": ["r²SCAN single point with band energies, 3 runs (4 atoms, 16×16×16 k-mesh, spin-polarised): from 23 s (bands at 56 k-points) to 40 s (bands at 320 k-points) on 4 vCPUs (AMD EPYC), summing to 89 s.", "BoltzTraP2, band interpolation and Boltzmann transport, 2 runs (4 atoms, 9 bands): 10 s (56 irreducible k-points) and 13 s (120 irreducible k-points) on 4 vCPUs (Intel Xeon).", "Together these used 7.5 vCPU-minutes."]}}